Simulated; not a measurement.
{"material": "amorphous SiO₂/largely crystalline HfO₂ with an oxide layer of 75% Sn and 25% W", "family": "dipole layers between amorphous silica and largely crystalline hafnia", "design": {"dopant": "Sn", "codopant": "W", "share": 25}, "added_cations_1e14_per_cm2": {"Sn": 5.44, "W": 1.81}, "method": "Learned potentials made this structure. NEP89 quenched the two films, and PET-MAD relaxed them, and then, with every mass set to 25 u, melted the middle of the stack at 5000 K, held it at 3200 K for 4.5 ps, cooled it to 1400 K in 9 ps and then to 100 K, and relaxed it. r²SCAN at 500 eV (PAW, Γ point, dipole correction) then relaxed it for up to 12 steps, towards 0.12 eV/Å. Atoms tagged 0 stayed where the potentials put them, and those tagged 2 moved as one body. The undoped stacks' and crystalline oxides' values were calculated beforehand in the DFT code, with the same PAW files. A threshold shift is the vacuum step of a blank, which is the same stack with a layer of HfO₂, less this stack's.", "check_against_measurements": "This method missed its check: for six elements, differences between mean shifts were 0.32 V off, where 0.25 was allowed and predicting no change gives 0.44. That supports a large change's direction, and not its size. The other quantities are unchecked. No measured shift was compared for Sn. No measured shift was compared for W.", "limits": "There is no silicon channel, gate metal or fixed charge, and the layer was put at the interface by hand. The potentials have no explicit long-range electrostatics. PET-MAD's energies favour large dipoles more than r²SCAN's do, so it probably exaggerates differences between layers. The slab's free faces can set its gap. The melt's height is fixed by an assumed volume for each oxide, which the added thickness mostly repeats.", "note": "This is one small glass. Its step scatters from glass to glass by 0.6 to 1.2 V, depending on the layer, so only the mean of many is a prediction. A state's shares are as the DFT code divides it among the atoms, and another division would give other shares.", "zero_of_the_shifts": "The blank only adds HfO₂ to HfO₂, which should shift nothing, yet its vacuum step lies 0.26 ± 0.05 V from that of the stack with no layer, for an unknown cause. So the zero of these shifts is unsure by about that much, and those from the blank were mostly more negative than the measured ones. This layer's mean shift is negative from the blank and positive from the stack with no layer, so the calculation doesn't show which way it moves a threshold.", "threshold_shift_of_all_cells_V": {"mean": -0.111, "standard_error": 0.076, "cells": 116, "mean_from_the_stack_with_no_layer": 0.153}, "r2SCAN": {"vacuum_step_hafnia_less_silica_eV": -1.804, "slab_gap_eV": 2.659, "highest_filled_state_shares": {"Si": 0.0, "O": 0.95, "Hf": 0.04, "Sn": 0.0, "W": 0.01}, "lowest_empty_state_shares": {"Si": 0.02, "O": 0.56, "Hf": 0.03, "Sn": 0.36, "W": 0.03}, "threshold_shift_V": 0.02, "largest_force_left_eV_per_angstrom": 0.086, "dopants": {"Sn": {"effective_coordination_number": 4.59, "oxygen_bond_angstrom": 2.008, "share_of_its_oxygens_on_Si": 0.41, "share_of_its_oxygens_on_Hf": 0.41}, "W": {"effective_coordination_number": 4.46, "oxygen_bond_angstrom": 1.836, "share_of_its_oxygens_on_Si": 0.2, "share_of_its_oxygens_on_Hf": 0.6}}, "Si_O_Si_bridges": 42, "oxygens_on_one_Si": 12, "O_O_bonds": 0}, "structure_from_the_learned_potentials": {"cell_angstrom": [10.5, 10.5, 30.0], "elements": "Si Si Si O O Si O Si O O O O O Si O Si O Si O O O Si O O Si O O O O O Si Si Si O Si Si O Si O O O O Si O Si O O O O O Si Si O O O Si Si O O O Si O O Si O O O O O O O O O O Hf O Hf Hf Hf O O Hf O O O O O O Hf Hf O Hf Hf O O Hf Hf O O Hf Hf Hf O O O Hf O Hf O Hf Hf O O O O O Hf O O Hf O O O O O O O O O O Hf O O O O O Hf O O Hf O O O Hf O Sn O O O O Sn O W Sn O O Sn O O Sn W O O O O O Sn O O O", "tags": "01111111100001010101110111110010001100111110011111000000000100001001011121112222112112211221212212122121211122121112112211112121121122212122222111111111111111111111111111", "positions_angstrom": [[6.223, 4.49, 6.754], [6.149, 4.449, 9.867], [8.302, 2.439, 10.06], [3.005, 3.557, 12.662], [1.123, 6.993, 16.286], [1.287, 5.638, 11.041], [0.91, 4.976, 9.616], [0.817, 5.39, 15.786], [0.723, 4.731, 12.292], [4.187, 0.811, 6.104], [7.568, 8.087, 6.205], [6.368, 3.982, 8.282], [7.666, 4.291, 6.006], [6.015, 5.266, 13.869], [9.73, 7.758, 7.687], [1.568, 3.857, 13.41], [4.166, 2.169, 8.298], [7.81, 0.182, 14.54], [9.373, 4.705, 7.941], [9.736, 3.145, 10.216], [4.471, 9.785, 12.987], [4.071, 9.586, 11.445], [4.89, 8.663, 6.559], [2.638, 0.64, 18.868], [8.725, 8.982, 12.152], [6.334, 6.014, 10.274], [7.59, 8.244, 11.183], [7.845, 0.98, 10.675], [3.679, 10.112, 8.397], [10.27, 10.38, 7.414], [7.667, 0.386, 9.13], [9.988, 9.17, 8.428], [6.169, 7.696, 7.014], [6.127, 0.39, 8.579], [6.35, 7.65, 10.252], [3.903, 4.648, 11.819], [9.416, 6.224, 5.657], [9.2, 7.764, 6.152], [8.28, 1.793, 8.515], [2.891, 5.714, 11.156], [0.792, 2.488, 13.966], [10.142, 9.388, 11.376], [1.023, 8.74, 10.707], [8.571, 9.499, 9.105], [10.389, 3.931, 8.953], [4.754, 3.994, 10.596], [7.219, 1.615, 15.029], [3.53, 8.023, 15.254], [0.775, 7.162, 11.02], [8.084, 10.253, 12.98], [9.216, 4.729, 6.311], [3.746, 9.859, 6.777], [6.428, 7.874, 8.638], [5.076, 3.48, 6.149], [2.205, 9.547, 6.237], [0.645, 10.102, 6.081], [0.906, 2.618, 6.412], [0.977, 9.071, 9.048], [0.717, 1.18, 5.609], [4.994, 8.384, 10.79], [3.995, 2.358, 6.678], [5.842, 6.102, 6.716], [2.51, 2.918, 6.286], [4.596, 0.791, 9.06], [4.39, 0.518, 10.646], [0.59, 2.769, 8.031], [10.373, 3.712, 5.735], [2.466, 9.239, 11.252], [10.183, 8.895, 5.386], [5.696, 3.907, 14.608], [7.27, 3.545, 10.579], [4.835, 5.535, 12.817], [9.796, 4.52, 22.792], [10.45, 8.261, 18.698], [8.137, 4.614, 19.114], [1.174, 8.455, 20.793], [1.048, 0.385, 23.085], [6.296, 8.293, 24.182], [2.792, 3.047, 24.184], [6.296, 9.767, 22.793], [1.065, 3.141, 20.664], [9.775, 2.093, 20.523], [6.296, 1.795, 22.599], [1.118, 0.617, 20.97], [4.584, 8.296, 20.537], [4.544, 1.75, 24.557], [1.046, 1.755, 24.557], [4.451, 0.532, 20.963], [6.19, 2.18, 20.386], [9.796, 3.049, 24.184], [2.798, 9.77, 22.799], [9.939, 7.215, 20.459], [6.293, 3.046, 24.184], [7.412, 1.389, 18.601], [1.046, 7.003, 24.558], [9.799, 8.298, 24.186], [4.458, 9.868, 19.183], [2.796, 1.797, 22.599], [5.014, 1.266, 18.665], [4.546, 0.383, 23.084], [4.544, 5.632, 23.078], [3.547, 1.837, 17.293], [6.299, 7.044, 22.595], [4.402, 5.788, 20.766], [8.042, 1.75, 24.555], [1.092, 9.848, 19.311], [2.773, 8.603, 18.689], [2.79, 2.005, 20.524], [8.047, 7.0, 24.551], [1.045, 5.636, 23.081], [6.615, 7.593, 20.536], [1.042, 4.197, 24.611], [8.012, 0.677, 20.955], [8.379, 9.497, 17.576], [8.412, 8.61, 20.433], [4.545, 4.191, 24.605], [0.94, 4.548, 19.088], [1.102, 5.856, 20.9], [9.802, 1.799, 22.601], [2.797, 8.296, 24.184], [9.881, 0.476, 19.18], [9.763, 3.332, 18.911], [4.789, 3.353, 17.081], [6.341, 6.541, 14.961], [8.044, 4.193, 24.607], [8.054, 6.025, 20.938], [9.798, 9.77, 22.797], [6.211, 3.935, 19.25], [8.035, 3.197, 20.704], [6.295, 4.517, 22.792], [2.826, 7.199, 20.487], [1.658, 1.806, 16.408], [4.548, 6.998, 24.551], [2.795, 7.047, 22.597], [9.807, 7.049, 22.598], [4.435, 3.15, 20.736], [8.045, 5.632, 23.08], [6.425, 9.477, 19.482], [2.793, 4.519, 22.796], [8.046, 0.382, 23.084], [4.548, 9.44, 24.609], [8.045, 9.442, 24.61], [1.048, 9.445, 24.614], [4.37, 4.634, 19.044], [0.965, 4.512, 17.092], [6.545, 3.092, 16.161], [0.701, 9.987, 16.75], [1.894, 4.836, 14.681], [9.401, 0.285, 15.085], [6.958, 6.645, 18.769], [6.385, 7.168, 16.938], [9.81, 5.838, 19.0], [8.061, 10.326, 19.128], [10.02, 8.415, 16.794], [2.789, 3.328, 18.791], [5.083, 8.684, 17.326], [8.482, 6.468, 14.346], [9.912, 5.35, 15.017], [6.745, 9.541, 15.082], [4.726, 9.556, 14.927], [0.705, 0.933, 15.153], [7.482, 5.284, 13.155], [4.221, 0.655, 15.913], [4.699, 6.045, 17.392], [7.712, 4.345, 17.085], [9.202, 7.934, 13.313], [3.151, 7.353, 17.081], [2.587, 6.027, 18.766], [8.428, 7.338, 16.203], [1.705, 10.419, 14.243]]}, "structure_after_r2SCAN": {"cell_angstrom": [10.5, 10.5, 30.0], "elements": "Si Si Si O O Si O Si O O O O O Si O Si O Si O O O Si O O Si O O O O O Si Si Si O Si Si O Si O O O O Si O Si O O O O O Si Si O O O Si Si O O O Si O O Si O O O O O O O O O O Hf O Hf Hf Hf O O Hf O O O O O O Hf Hf O Hf Hf O O Hf Hf O O Hf Hf Hf O O O Hf O Hf O Hf Hf O O O O O Hf O O Hf O O O O O O O O O O Hf O O O O O Hf O O Hf O O O Hf O Sn O O O O Sn O W Sn O O Sn O O Sn W O O O O O Sn O O O", "tags": "01111111100001010101110111110010001100111110011111000000000100001001011121112222112112211221212212122121211122121112112211112121121122212122222111111111111111111111111111", "positions_angstrom": [[6.223, 4.49, 6.754], [6.184, 4.427, 9.837], [8.323, 2.433, 10.04], [3.042, 3.404, 12.419], [1.241, 6.766, 15.983], [1.348, 5.62, 10.95], [0.939, 4.989, 9.53], [0.932, 5.173, 15.511], [0.775, 4.665, 12.156], [4.187, 0.811, 6.104], [7.568, 8.087, 6.205], [6.368, 3.982, 8.282], [7.666, 4.291, 6.006], [6.161, 5.127, 13.595], [9.73, 7.758, 7.687], [1.63, 3.71, 13.183], [4.166, 2.169, 8.298], [7.932, 0.04, 14.367], [9.373, 4.705, 7.941], [9.761, 3.134, 10.216], [4.574, 9.73, 12.941], [4.138, 9.557, 11.411], [4.89, 8.663, 6.559], [2.837, 0.417, 18.514], [8.819, 8.879, 12.053], [6.332, 5.981, 10.254], [7.689, 8.105, 11.13], [7.834, 0.993, 10.657], [3.679, 10.112, 8.397], [10.27, 10.38, 7.414], [7.668, 0.393, 9.117], [9.988, 9.17, 8.428], [6.169, 7.696, 7.014], [6.127, 0.39, 8.579], [6.394, 7.605, 10.228], [3.934, 4.554, 11.674], [9.416, 6.224, 5.657], [9.2, 7.764, 6.152], [8.296, 1.792, 8.496], [2.949, 5.669, 11.059], [0.855, 2.344, 13.716], [10.221, 9.359, 11.332], [1.097, 8.714, 10.67], [8.571, 9.499, 9.105], [10.389, 3.931, 8.953], [4.783, 3.911, 10.47], [7.332, 1.45, 14.872], [3.643, 7.761, 14.973], [0.841, 7.139, 10.989], [8.154, 10.16, 12.804], [9.216, 4.729, 6.311], [3.746, 9.859, 6.777], [6.428, 7.874, 8.638], [5.076, 3.48, 6.149], [2.205, 9.547, 6.237], [0.645, 10.102, 6.081], [0.906, 2.618, 6.412], [0.977, 9.071, 9.048], [0.717, 1.18, 5.609], [5.068, 8.36, 10.778], [3.995, 2.358, 6.678], [5.842, 6.102, 6.716], [2.51, 2.918, 6.286], [4.596, 0.791, 9.06], [4.419, 0.506, 10.645], [0.59, 2.769, 8.031], [10.373, 3.712, 5.735], [2.542, 9.193, 11.21], [10.183, 8.895, 5.386], [5.93, 3.742, 14.317], [7.312, 3.553, 10.561], [4.887, 5.405, 12.676], [10.003, 4.26, 22.428], [10.634, 8.036, 18.342], [8.313, 4.418, 18.836], [1.386, 8.222, 20.422], [1.254, 0.126, 22.721], [6.503, 8.034, 23.818], [2.999, 2.787, 23.821], [6.503, 9.508, 22.429], [1.236, 2.891, 20.333], [9.948, 1.858, 20.174], [6.502, 1.535, 22.236], [1.329, 0.363, 20.605], [4.78, 8.075, 20.151], [4.751, 1.491, 24.194], [1.253, 1.496, 24.194], [4.659, 0.287, 20.598], [6.374, 1.936, 20.046], [10.003, 2.789, 23.821], [3.004, 9.51, 22.435], [10.141, 7.002, 20.107], [6.5, 2.786, 23.82], [7.623, 1.179, 18.232], [1.253, 6.744, 24.194], [10.006, 8.038, 23.822], [4.67, 9.65, 18.782], [3.003, 1.538, 22.235], [5.211, 1.071, 18.333], [4.753, 0.124, 22.72], [4.75, 5.372, 22.714], [3.688, 1.642, 16.976], [6.506, 6.784, 22.232], [4.59, 5.555, 20.423], [8.249, 1.491, 24.192], [1.291, 9.62, 18.927], [2.983, 8.376, 18.304], [2.976, 1.759, 20.184], [8.254, 6.741, 24.187], [1.252, 5.377, 22.718], [6.809, 7.403, 20.217], [1.249, 3.938, 24.247], [8.195, 0.446, 20.589], [8.577, 9.304, 17.199], [8.616, 8.389, 20.079], [4.751, 3.932, 24.242], [1.109, 4.31, 18.783], [1.307, 5.621, 20.545], [10.009, 1.54, 22.237], [3.004, 8.036, 23.82], [10.075, 0.246, 18.836], [9.918, 3.114, 18.575], [4.922, 3.168, 16.757], [6.488, 6.396, 14.671], [8.251, 3.933, 24.243], [8.252, 5.795, 20.594], [10.005, 9.51, 22.434], [6.405, 3.672, 18.893], [8.219, 2.973, 20.387], [6.502, 4.258, 22.428], [3.03, 6.977, 20.138], [1.81, 1.625, 16.112], [4.754, 6.739, 24.187], [3.002, 6.787, 22.234], [10.014, 6.79, 22.235], [4.626, 2.915, 20.402], [8.252, 5.372, 22.716], [6.625, 9.263, 19.121], [3.0, 4.26, 22.432], [8.253, 0.122, 22.721], [4.755, 9.181, 24.245], [8.251, 9.182, 24.246], [1.255, 9.186, 24.251], [4.562, 4.379, 18.73], [1.09, 4.281, 16.799], [6.707, 2.973, 15.919], [0.892, 9.772, 16.436], [2.056, 4.646, 14.453], [9.533, 0.168, 14.858], [7.132, 6.423, 18.492], [6.597, 6.863, 16.648], [9.995, 5.619, 18.674], [8.256, 10.108, 18.759], [10.197, 8.21, 16.441], [2.955, 3.11, 18.487], [5.338, 8.439, 16.941], [8.653, 6.263, 14.071], [10.043, 5.078, 14.714], [6.942, 9.352, 14.897], [4.934, 9.253, 14.805], [0.832, 0.774, 14.866], [7.605, 5.192, 12.832], [4.314, 0.33, 15.742], [4.889, 5.809, 17.085], [7.818, 4.335, 16.766], [9.337, 7.859, 13.232], [3.294, 7.05, 16.76], [2.766, 5.796, 18.418], [8.626, 7.066, 15.95], [1.796, 10.271, 13.913]]}, "run_times": ["melt and quench of 2 cells with the learned potential PET-MAD, 64 runs (170 atoms): 2,104 to 5,144 s each on 4 vCPUs (AMD EPYC, Intel Xeon).", "r²SCAN relaxation, 128 runs (170 atoms): 124 to 938 s each on 16 vCPUs (AMD EPYC, Intel Xeon).", "HSE06 single point, 3 runs (170 atoms): 432 to 1,078 s each on 16 vCPUs (AMD EPYC, Intel Xeon)."]}